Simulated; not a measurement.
{"formula": "Ca2RhPd3Sn4", "space_group": "P-4m2", "property": "relaxed structure and formation energy", "method": {"name": "r²SCAN", "program": "dft", "known_error": "On alloys and other crystals with few anions or none in our tests, it missed measured formation enthalpies by 0.05 eV per atom and volumes by 1.5% on average. Its competing phases and elements may have used any of our builds. Put on one zero, their energies agreed within 0.13 meV per atom in nine of ten, but about one magnetic run in fifty ended in another state."}, "notes": ["A learned potential took the relaxation's first steps, and DFT finished it. No distortion of lower symmetry was looked for, except any that an order of spins or orbitals brings, so the crystal may be unstable against one.", "The values with spin–orbit coupling rest on a further run, with no atom moved. All the others leave it out.", "The hull is built from a list of measured and predicted phases of these elements, in the same method. Most of those were relaxed by a learned potential and then loosely by DFT, which in a few left the potential's cell as it was.", "In our tests the cohesive energies of 22 transition metals missed by 0.4 eV per atom on average, and a compound carries its elements' errors in proportion.", "The states at the Fermi level are averaged over about 0.1 eV.", "A label such as Pd1 counts that element's sites, in the structure's order.", "Our list of phases has no other structure of this formula, so none was compared.", "r²SCAN puts grey tin, the reference for Sn, about 0.1 eV per atom too far below white tin, the metal (against the real difference in Mehl et al., arXiv:2010.07168). So a metal's formation energy can be about 0.1 eV too high for each Sn atom, as our fit to measured intermetallics also finds, with a wide scatter. That changes its energy above the hull only where elemental Sn is a competing phase."], "structure": {"cell": {"a": 4.407, "c": 11.274}, "sites": [["Ca", "2g", 0, 0.5, 0.2469], ["Rh", "1a", 0, 0, 0], ["Pd", "1b", 0.5, 0.5, 0], ["Pd", "2g", 0, 0.5, 0.6406], ["Sn", "1c", 0.5, 0.5, 0.5], ["Sn", "1d", 0, 0, 0.5], ["Sn", "2g", 0, 0.5, 0.8723]], "relaxed_in": "r²SCAN", "before_relaxation": {"source": "a calculated one from the Alexandria database", "space_group": "P-4m2", "cell": {"a": 4.422, "c": 11.436}, "sites": [["Ca", "2g", 0, 0.5, 0.2481], ["Rh", "1a", 0, 0, 0], ["Pd", "1b", 0.5, 0.5, 0], ["Pd", "2g", 0, 0.5, 0.6417], ["Sn", "1c", 0.5, 0.5, 0.5], ["Sn", "1d", 0, 0, 0.5], ["Sn", "2g", 0, 0.5, 0.8714]]}}, "values": {"formation_energy_eV_per_atom": -0.682, "energy_above_hull_meV_per_atom": 33, "cohesive_energy_eV_per_atom": 4.18, "band_gap_eV": 0.0, "states_at_fermi_level_per_eV_per_atom": 0.5, "unenhanced_sommerfeld_coefficient_mJ_per_K2_per_mol_of_atoms": 1.18, "density_g_per_cm3": 7.41, "volume_Å3_per_atom": 21.89, "magnetic_order": "none", "formation_energy_with_spin_orbit_eV_per_atom": -0.679, "band_gap_with_spin_orbit_eV": 0.0, "states_at_fermi_level_with_spin_orbit_per_eV_per_atom": 0.5, "dimensions_of_bonding": 3, "is_polar": false, "nearest_neighbours_Å": {"Pd–Sn": 2.61, "Rh–Sn": 2.63, "Ca–Pd": 3.36}, "neighbours": {"Ca": "6 Pd (4 at 3.36 and 2 at 3.55 Å), 8 Sn (4 at 3.39 and 4 at 3.61 Å) and 2 Rh at 3.55 Å [1 more Sn at 4.22 Å]", "Rh": "4 Sn at 2.63 Å, 4 Pd at 3.12 Å and 4 Ca at 3.55 Å", "Pd1": "4 Sn at 2.63 Å, 4 Rh at 3.12 Å and 4 Ca at 3.55 Å", "Pd2": "5 Sn (1 at 2.61 and 4 at 2.71 Å) and 4 Ca at 3.36 Å", "Sn1 and Sn2": "4 Pd at 2.71 Å, 4 Sn at 3.12 Å and 4 Ca at 3.61 Å [distorted cuboctahedron]", "Sn3": "3 Pd (1 at 2.61 and 2 at 2.63 Å), 2 Rh at 2.63 Å and 4 Ca at 3.39 Å"}, "lowest_mixture_of_other_formulas": [{"formula": "CaPdSn", "space_group": "Pnma", "share_of_atoms": 0.375, "formation_energy_eV_per_atom": -0.843, "structure_is_from": "the Materials Project"}, {"formula": "CaPd3Sn2", "space_group": "Pnma", "share_of_atoms": 0.3, "formation_energy_eV_per_atom": -0.701, "structure_is_by_analogy": true}, {"formula": "CaRh4Sn6", "space_group": "I-42m", "share_of_atoms": 0.275, "formation_energy_eV_per_atom": -0.597, "structure_is_from": "OQMD"}, {"formula": "PdSn", "space_group": "Pnma", "share_of_atoms": 0.05, "formation_energy_eV_per_atom": -0.503, "structure_is_from": "the Materials Project"}], "energy_above_that_mixture_meV_per_atom": 33}, "notes_on_the_results": {"notes": ["The formation energy is relative to fcc Ca, fcc Rh, fcc Pd (ferromagnetic in r²SCAN, unlike the real metal; the moments lower that metal by about 10 meV per Pd atom) and grey Sn.", "No lower state came from starting with parallel or opposed spins."]}, "run_times": {"relaxation_and_ground_state": ["The learned potential PET-MAD, first guess at the structure, which DFT may not use (10 atoms): 16 s on 4 vCPUs (AMD EPYC).", "r²SCAN single point, 8 runs: from 13 s (10 atoms, 144 k-points, light settings) to 63 s (20 atoms, 72 k-points, spin-polarised, light settings) on 4 vCPUs (AMD EPYC), summing to 4.2 min.", "r²SCAN single point (20 atoms, 72 k-points, spin-polarised, light settings): 26 s on 16 vCPUs (AMD EPYC).", "r²SCAN relaxation (10 atoms, 192 k-points, 6 steps): 15 s on 16 vCPUs (AMD EPYC).", "r²SCAN single point with band energies (10 atoms, 196 k-points, bands at 121 k-points): 18 s on 16 vCPUs (AMD EPYC).", "r²SCAN single point with density of states (10 atoms, 147 k-points, 1,176-point k-mesh for the density of states): 16 s on 16 vCPUs (AMD EPYC).", "r²SCAN+SOC single point with density of states (10 atoms, 147 k-points, 1,176-point k-mesh for the density of states): 49 s on 16 vCPUs (AMD EPYC).", "Together these used 51 vCPU-minutes."]}}